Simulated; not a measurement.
{"formula": "SiS2", "space_group": "Ibam", "property": "relaxed structure and ground state", "method": {"name": "BEEF-vdW", "program": "VASP 6.6.1", "in_general": "The crystal is relaxed with density functional theory in VASP, a plane-wave PAW code, using BEEF-vdW, a nonlocal van der Waals functional that was trained on molecules, solids and surfaces, with spin. DFT starts from a learned potential's guess (PET-MAD or PET-OMat) where that lies near the starting structure, and from the starting structure too where the guess goes far. A few collinear magnetic orders are tried wherever a moment survives, and the relaxation keeps the starting symmetry unless such an order lowers it. All this is at 0 K, for perfectly ordered crystals, without zero-point energy, spin–orbit coupling or a Hubbard U. VASP gives the energies, forces and stresses, and our own optimiser moves the atoms and the cell, with the stress corrected for the finite cutoff."}, "structure": {"cell": {"a": 5.753, "b": 10.473, "c": 5.578}, "sites": [["Si", "4a", 0, 0, 0.25], ["S", "8j", 0.2005, 0.1098, 0]], "relaxed_in": "BEEF-vdW", "starting_structure": "a measured one from the Crystallography Open Database", "before_relaxation": {"space_group": "Ibam", "cell": {"a": 5.6, "b": 9.55, "c": 5.53}, "sites": [["Si", "4a", 0, 0, 0.25], ["S", "8j", 0.208, 0.119, 0]]}}, "values": {"volume_Å3_per_atom": 28.0, "density_g_per_cm3": 1.82, "formation_energy_eV_per_atom": -0.696, "band_gap_eV": 3.02, "least_direct_gap_eV": 3.35, "magnetic_order": "none"}, "measured": ["Measured at an unlisted temperature: a = 5.600 Å, b = 9.550 Å and c = 5.530 Å (Zintl and Loosen, Zeitschrift für Physikalische Chemie, 1935; COD 1010272). Cells that old were often given in kX units, and so may be 0.2% too short. The relaxed volume is 13.6% larger. In the measured cell, the relaxed fractional coordinates put every atom within 0.10 Å of its measured place."], "notes_on_the_results": {"notes": ["Relaxed SiS₂: space group Ibam, 6 atoms in the primitive cell, 28.00 Å³ per atom, 1.82 g/cm³", "Neighbours: Si has 4 S at 2.14 Å [SiS₄ tetrahedron, angles 99 to 115°]. S has 2 Si at 2.14 Å (81° apart). The shortest Si–Si distance is 2.79 Å.", "The strongest bonds, judged by their lengths, form chains, and the shortest contact between those is S–S at 4.09 Å.", "Formation energy: −0.696 eV per atom, from Si (space group Fd-3m) and orthorhombic S₈ (space group Fddd).", "Magnetism: no moments survive from a start with parallel spins.", "Band gap (BEEF-vdW): 3.02 eV, indirect, from a point near k = (0.53, 0, 0) to a point near k = (0, 1, 0.25). The least direct gap is 3.35 eV, at the zone-boundary point k = (0, 1, 0). Here k is in the reciprocal axes of the conventional cell."]}, "run_times": {"this_calculation": ["VASP, BEEF-vdW single point (6 atoms, 32 k-points, spin-polarised, light settings): 26 s on 16 vCPUs (AMD EPYC).", "The learned potential PET-OMat, finite-difference Hessian to precondition DFT's relaxation, 2 runs (6 atoms): 9 to 10 s each on 4 vCPUs (AMD EPYC).", "VASP, BEEF-vdW relaxation, 2 runs (6 atoms): 85 s (128 k-points, 3 steps) and 1.8 min (32 k-points, 5 steps) on 16 vCPUs (AMD EPYC).", "VASP, BEEF-vdW single point with band energies (6 atoms, 72 k-points, bands at 112 k-points): 40 s on 16 vCPUs (Intel Xeon).", "Together these used 71 vCPU-minutes."]}}